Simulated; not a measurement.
{"formula": "Hf3RuN", "space_group": "Cmcm", "property": "orbital make-up of the electronic states", "method": {"name": "r²SCAN, with Löwdin's projections of the states", "program": "our DFT code", "known_error": "In our tests on 61 crystals, our DFT code and VASP agreed within 0.05 eV on a centre and 1 point on a share nine times in ten, but another choice of orbitals often changes a share by 10 to 60% of itself, and typically moves a centre by 0.1 eV, or by 0.3 for an early metal's d and 0.7 for a metal's p."}, "notes": ["Our DFT code projects the states on free atoms' orbitals, made orthogonal by Löwdin's method, and our own script averages over energy, so counts and shares are approximate.", "A shell's centre is the mean energy of the middle 80% of its filled states, over all its element's atoms, and its marks are the means around their 10% and 90% points. Its count includes its share of the bonds, so a formally empty shell has one too.", "What a shell has below the lowest energy that is counted, as in the 2s bands of N, O and F, is left out, so its count can be short.", "Energies are from the Fermi level, and states are counted down to −12 eV. A shell may have gaps between its marks, so its centre is a mean and needn't be a level. Weight in a distant band can pull a mark far out, and the centre too.", "Densities of states are of both spins, and are converged to about 5%, except beside narrow peaks and in dips. Those at the Fermi level are averaged over about 0.1 eV, so beside a steep edge they take in its tail.", "The rest of the states lies in shells that aren't named, such as most elements' outer s, or in no orbital, as between the atoms. Most metals' empty p shells aren't projected on, so their neighbours' counts and shares take in part of that weight.", "These states are calculated without spin–orbit coupling, which would split Hf 5d."], "structure": {"cell": {"a": 3.25, "b": 11.496, "c": 8.665}, "sites": [["Hf", "4c", 0, 0.055, 0.25], ["Hf", "8f", 0, 0.3682, 0.0583], ["Ru", "4c", 0, 0.7432, 0.25], ["N", "4a", 0, 0, 0]], "relaxed_in": "r²SCAN", "starting_structure": "a calculated one, made by putting other elements into a structure from the Materials Project or the Crystallography Open Database and relaxing it with the learned potential PET-OMat"}, "values": {"filled_shells": {"Hf 5d": {"electrons_per_atom": 2.7, "centre_eV": -2.47, "lower_mark_eV": -5.6, "upper_mark_eV": -0.3}, "Ru 4d": {"electrons_per_atom": 7.3, "centre_eV": -2.53, "lower_mark_eV": -3.5, "upper_mark_eV": -1.3}, "N 2p": {"electrons_per_atom": 4.1, "centre_eV": -5.08, "lower_mark_eV": -6.4, "upper_mark_eV": -2.7}}, "states_at_the_fermi_level_per_eV_per_atom": 0.81, "mean_states_per_eV_per_atom_in_ranges_from_the_fermi_level": {"−1.5 to 0 eV": 0.62, "−0.3 to 0 eV": 0.77, "0 to 0.3 eV": 0.52, "0 to 1.5 eV": 0.5}, "shares_at_the_fermi_level_percent": {"Hf 5d": 70, "Ru 4d": 15, "N 2p": 2, "the rest": 13}, "states_at_the_fermi_level_per_eV_per_atom_of_its_element": {"Hf 5d": 0.95, "Ru 4d": 0.61, "N 2p": 0.077}}, "ground_state": {"method": "r²SCAN", "program": "our DFT code", "energy_above_hull_meV_per_atom": 62, "magnetic_order": "none"}, "notes_on_the_results": {"notes": ["Within 1.5 eV of the Fermi level the density of states, per eV and atom and averaged over about 0.1 eV, is highest (0.88) at −0.05 eV. It stays above half of that from −0.83 to +0.18 eV. Within 1.5 eV of the Fermi level it is lowest (0.34) at +0.40 eV."]}, "run_times": {"this_property": ["Our DFT code, r²SCAN single point with density of states (10 atoms, 484 k-points, 3,528-point k-mesh for the density of states): 51 s on 16 vCPUs (AMD EPYC)."]}}